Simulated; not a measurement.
{"formula": "CaMn2O4", "space_group": "Fddd", "property": "effective masses", "method": {"name": "r²SCAN+U without spin–orbit coupling or phonons, as the bare bands' conductivity masses, averaged over each edge's carriers at 300 K", "program": "The DFT code and BoltzTraP2 26.3.1", "known_error": "We have no test on magnets, whose masses depend strongly on the functional and the U."}, "notes": ["A carrier's mass is the harmonic mean over directions.", "The distance to the next band is the least at one k-point, among the states within 0.1 eV of the edge.", "The moments are held in their order, which a real crystal may have lost at 300 K. Another order, even of nearly the same energy, can halve or double a heavy mass.", "These masses can depend strongly on the U, and with the same U two codes differed by a quarter in one of our tests. Real carriers in such a crystal may hop as small polarons, which are left out.", "Coordinates of k are in the reciprocal axes of the conventional cell.", "The remaining notes are on the crystal's structure and ground state.", "In our tests on oxides, the gap in r²SCAN with a U missed measured ones by 0.5 eV on average, and was about as often too wide as too narrow.", "r²SCAN+U can choose the wrong magnetic order, or give one to a crystal that really has none.", "With a U, an order of the d orbitals can distort a crystal far more than it really does."], "caution": "Some of these results are doubtful; see the notes after them.", "structure": {"origin_choice": 2, "cell": {"a": 6.876, "b": 9.093, "c": 10.58}, "sites": [["Ca", "8a", 0.125, 0.125, 0.125], ["Mn", "16d", 0.5, 0.5, 0.5], ["O", "32h", 0.0234, 0.2909, 0.981]], "relaxed_in": "r²SCAN+U (U = 1.7 eV on Mn)", "starting_structure": "a calculated one from the Materials Project"}, "values": {"electron_mass_mₑ": 1.2, "electron_masses_by_direction_mₑ": {"along a": 0.67, "along b": 1.1, "along c": 8.9}, "electron_density_of_states_mass_mₑ": 2.1, "effective_density_of_conduction_states_at_300_K_per_cm3": 7.8e+19, "conduction_bottom_at": "zone-boundary point k = (0, 1, 0)", "distance_to_the_next_conduction_band_of_its_spin_eV": 0.13, "hole_mass_mₑ": 2.5, "hole_masses_by_direction_mₑ": {"along c": 1.4, "along a": 3.8, "along b": 4.5}, "hole_density_of_states_mass_mₑ": 2.8, "effective_density_of_valence_states_at_300_K_per_cm3": 1.2e+20, "valence_top_at": "zone-boundary point k = (0, 1, 0)", "distance_to_the_next_valence_band_of_its_spin_eV": 0.09}, "ground_state": {"method": "r²SCAN+U", "program": "dft", "energy_above_hull_meV_per_atom": 50, "magnetic_order": "antiferromagnetic"}, "notes_on_the_results": {"notes": ["The gap of these bands, 2.14 eV, is well under HSE06's, 3.58, but HSE06 can overstate the gaps of such compounds, so either may be the nearer.", "The remaining notes are on the crystal's structure and ground state.", "The crystal's relaxation moved far from the starting structure.", "The crystal's relaxation began in space group I4_1/amd with 14 atoms in the primitive cell, and didn't keep that symmetry.", "The crystal lies 50 meV per atom above another structure of this formula, a measured one (COD 9012372) in space group Pbcm."]}, "run_times": {"this_property": ["r²SCAN+U single point with band energies, 5 runs (14 atoms, 256 k-points, spin-polarised): from 29 s (bands at 259 k-points) to 42 s (bands at 320 k-points) on 16 vCPUs (Intel Xeon), summing to 3.1 min.", "BoltzTraP2, band interpolation and Boltzmann transport (14 atoms, 8 bands, 605 irreducible k-points): 9 s on 4 vCPUs (AMD EPYC).", "Together these used 50 vCPU-minutes."]}}